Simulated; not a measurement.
{"formula": "VIrAl2", "space_group": "P4/mmm", "property": "magnetic ground state among collinear orders", "method": {"name": "r²SCAN", "program": "dft", "known_error": "On metals of V to Ni other than oxides and halides in our tests, it told rightly whether a magnet has a net moment or is an antiferromagnet in 82 of 96, made strong magnets' net moments 14% too large on average, and gave moments to 13 of 22 that have no magnetic order. Its competing phases and elements may have used any of our builds. Put on one zero, their energies agreed within 0.13 meV per atom in nine of ten, but about one magnetic run in fifty ended in another state."}, "notes": ["The moments are spins alone, and a site's is that within a sphere whose radius is about 0.4 of its atom's shortest bond.", "The values with spin–orbit coupling rest on a further run, with no atom moved and the spins started along c. All the others leave it out.", "Plain r²SCAN's moments in the antiferromagnetic metals that we tested were about right where the measured ones are large, but 1 to 2 μB too high where those are about 2 μB or less. Plain r²SCAN also gives moments, small or large, to many metals that have no magnetic order."], "caution": "Some of these results are doubtful; see the notes after them.", "values": {"magnetic_order": "antiferromagnetic", "kind_of_order_is_decided_in_this_method": true, "net_moment_μB_per_formula_unit": 0.0, "site_moments_μB": {"V": [1.96, -1.96]}, "with_spin_orbit": {"sizes_of_spin_moments_μB": {"V": 1.92}}, "without_it_on_the_same_k_points": {"sizes_of_spin_moments_μB": {"V": 1.92}}, "list_of_orders": [{"order": "the ground state's order (spins opposed in all of the V–V pairs at 2.95 Å and all at 6.51 Å)", "energy_meV_per_magnetic_atom": -113}, {"order": "spins opposed in all of the V–V pairs at 2.95 Å and none at 6.51 Å (1.0 μB on V)", "energy_meV_per_magnetic_atom": -17.6}, {"order": "no moments", "energy_meV_per_magnetic_atom": 0}]}, "structure": {"cell": {"a": 2.948, "c": 6.512}, "sites": [["V", "1a", 0, 0, 0], ["Ir", "1b", 0, 0, 0.5], ["Al", "2h", 0.5, 0.5, 0.2669]], "relaxed_in": "r²SCAN", "starting_structure": "a calculated one from the Alexandria database"}, "ground_state": {"method": "r²SCAN", "program": "dft", "energy_above_hull_meV_per_atom": 119}, "notes_on_the_results": {"notes": ["By their coarse meshes of k-points, the list's energies can be several meV off.", "Spins are opposed in all of the V–V pairs at 2.95 Å and in none at 4.17 Å. The spins form alternating (111) layers, 2.0 Å apart. Only some starts reach its moments, and DFT often gives such a metal moments that the real one lacks, so this one's may not be real.", "This is the lowest state found from 14 collinear starts. The list's distances and energies, per V, are from rougher runs with fewer k-points, on one structure close to the final one. With the two compared states relaxed and with the full k-points, this state lies 70 meV per V below the state without moments."]}}